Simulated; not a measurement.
{"formula": "MnCoRhAl", "space_group": "F-43m", "property": "Bader charges", "method": {"name": "r²SCAN, with Bader's analysis of the density", "program": "our DFT code", "known_error": "In our tests on over 100 crystals, our DFT code's and VASP's mean charges of an element differed by 0.01 e in the median, and by about 0.3 e at most, in perchlorates, where our DFT code's match a calculation with all the electrons."}, "notes": ["A Bader charge is not an oxidation state: in a salt it's usually smaller, and in an alloy it also counts how the atoms share the space.", "Our own script averages the atoms' charges, and gives any maximum of the density on a bond between two like atoms of a non-metal or metalloid to those atoms.", "Electrons between the atoms, as in an electride, count as an atom's unless the density has a maximum there.", "The remaining notes are on the crystal's structure and ground state.", "r²SCAN puts the magnetic metals Cr, Fe and Co too low in energy beside many of their compounds, so one that has been made can seem unstable, most of all where that element is among its competing phases.", "r²SCAN can give a metal moments that are too large, or that the real one lacks, and can choose the wrong order."], "caution": "The crystal's structure or ground state is in some doubt; see the notes after the results.", "structure": {"cell": {"a": 5.913}, "sites": [["Mn", "4a", 0, 0, 0], ["Co", "4c", 0.25, 0.25, 0.25], ["Rh", "4d", 0.75, 0.75, 0.75], ["Al", "4b", 0.5, 0.5, 0.5]], "relaxed_in": "r²SCAN", "starting_structure": "a calculated one from the Open Quantum Materials Database"}, "values": {"mean_charges_e": {"Mn": 0.7, "Co": -0.62, "Rh": -1.92, "Al": 1.84}, "mean_basin_volumes_Å3": {"Mn": 10.4, "Co": 14.2, "Rh": 21.0, "Al": 6.0}}, "ground_state": {"method": "r²SCAN", "program": "our DFT code", "energy_above_hull_meV_per_atom": 104, "magnetic_order": "antiferromagnetic", "kind_of_order_is_decided_in_this_method": false}, "notes_on_the_results": {"notes": ["The remaining notes are on the crystal's structure and ground state.", "The magnetic order is undecided, since the lowest states are too close to rank with confidence.", "In its magnetic order, a distortion strains the crystal by up to 0.4% and shifts atoms by up to 0.03 Å, which is averaged out in the structure that is given."]}, "run_times": {"this_property": ["Our DFT code, r²SCAN single point with Bader charges (8 atoms, 2,048 k-points, spin-polarised): 71 s on 16 vCPUs (AMD EPYC)."]}}